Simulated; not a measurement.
{"formula": "BaSrPt", "space_group": "P3m1", "property": "electric field gradients and quadrupole couplings", "method": {"name": "r²SCAN+rVV10", "program": "dft", "known_error": "These runs use's own PAW data, which differ from the ground state's."}, "notes": ["The gradients are for atoms at rest. Vzz is the tensor's principal value of largest size. A coupling is the size of eQVzz/h, for the isotope's tabulated quadrupole moment Q (Stone, IAEA, INDC(NDS)-0833, 2021).", "Spin–orbit coupling is left out, which can move the gradients at and beside Pt. In our tests it moved some heavy elements' by next to nothing, and Bi's in Bi₂Se₃ by over half.", "We haven't compared a gradient at Pt with measurement, so the known error doesn't cover it."], "caution": "Some of these results are doubtful; see the notes after them.", "values": {"sites": {"Ba": {"Vzz_1e21_V_per_m2": -2.18, "asymmetry": 0.0, "isotope": "137Ba", "quadrupole_coupling_size_MHz": 12.5, "highest_NQR_line_MHz": 6.23}, "Sr": {"Vzz_1e21_V_per_m2": 0.94, "asymmetry": 0.0, "isotope": "87Sr", "quadrupole_coupling_size_MHz": 6.91, "highest_NQR_line_MHz": 1.15}, "Pt": {"Vzz_1e21_V_per_m2": -0.45, "asymmetry": 0.0, "Vzz_axis": "along c"}}}, "structure": {"cell": {"a": 4.439, "c": 7.279}, "sites": [["Ba", "1a", 0, 0, 0], ["Sr", "1b", "1/3", "2/3", 0.4538], ["Pt", "1c", "2/3", "1/3", 0.2338]], "relaxed_in": "r²SCAN+rVV10", "starting_structure": "a calculated one from the Alexandria database"}, "ground_state": {"method": "r²SCAN+rVV10", "program": "dft", "energy_above_hull_meV_per_atom": 35, "magnetic_order": "none"}, "notes_on_the_results": {"notes": ["At Pt, a coarser mesh of k-points changes the gradient by 7%.", "By Löwdin's projections in the DFT code, Pt's d orbitals hold 9.22 electrons, and dxy + dx²−y² − (dxz + dyz)/2 − dz² is 0.00, with z along the axis of Vzz. These counts move charge from anions to cations, so they compare only between sites with like neighbours, and to about 0.03 electron. A positive imbalance makes Vzz more positive, but uneven p orbitals, which aren't counted, often outweigh it.", "The gradient at Pt is what is left of large parts that cancel.", "At Ba and Sr, a coarser mesh of k-points may change the gradient by up to a quarter, or by 0.04 × 10²¹ V/m² where it is small."]}, "run_times": {"this_property": ["r²SCAN+rVV10 single point with electric field gradients (3 atoms, 10,000 k-points): 3.3 min on 4 vCPUs (Intel Xeon).", "r²SCAN+rVV10 single point with electric field gradients on a coarser k-mesh as a check (3 atoms, 3,600 k-points): 43 s on 4 vCPUs (Intel Xeon).", "r²SCAN+rVV10 single point (3 atoms, 2,025 k-points): 28 s on 4 vCPUs (AMD EPYC).", "Together these used 18 vCPU-minutes."]}}